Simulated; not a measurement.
{"formula": "Mn3TeO8", "space_group": "C2/m", "property": "a calculation that gave no result", "of": {"calculation": "magnetocrystalline anisotropy", "settings": {"functional": "r2SCAN", "self-consistent": false}}, "method": {"name": "magnetocrystalline anisotropy, for the crystal as relaxed in r²SCAN+U+rVV10 (U = 1.7 eV on Mn)", "program": "dft"}, "notes": ["The remaining notes are on the crystal's structure and ground state.", "In our tests on oxides, the gap in r²SCAN with a U missed measured ones by 0.5 eV on average, and was about as often too wide as too narrow.", "r²SCAN+U+rVV10 can choose the wrong magnetic order, or give one to a crystal that really has none."], "caution": "The crystal's structure or ground state is in some doubt; see the notes after the results.", "structure": {"cell": {"a": 9.353, "b": 5.828, "c": 4.683, "beta": 95.03}, "sites": [["Mn", "2a", 0, 0, 0], ["Mn", "4f", 0.25, 0.25, 0.5], ["Te", "2b", 0, 0.5, 0], ["O", "4i", 0.1522, 0, 0.3024], ["O", "4i", 0.3485, 0, 0.6943], ["O", "8j", 0.0906, 0.2498, 0.8194]], "relaxed_in": "r²SCAN+U+rVV10 (U = 1.7 eV on Mn)", "starting_structure": "a calculated one from the Materials Project"}, "ground_state": {"method": "r²SCAN+U+rVV10", "program": "dft", "energy_above_hull_meV_per_atom": 1, "magnetic_order": "antiferromagnetic", "kind_of_order_is_decided_in_this_method": false}, "notes_on_the_results": {"notes": ["The anisotropy is not settled, since the spins' response to spin–orbit coupling comes out unstable. An unstable response may be the method's fault, or the calculated collinear order may be no minimum.", "The remaining notes are on the crystal's structure and ground state.", "The crystal's relaxation moved far from the starting structure.", "The crystal's strongest bonds, judged by their lengths, formed layers before its relaxation, and now form a three-dimensional network.", "The magnetic order is undecided, since the lowest states are too close to rank with confidence.", "The gap depends on the order: in r²SCAN+U+rVV10 and on the same k-points, another state, with a net moment of 3.0 μB per formula unit, has a gap that is 0.10 eV narrower.", "In its magnetic order, a distortion strains the crystal by up to 0.3%, which is averaged out in the structure that is given."]}, "run_times": {"this_calculation": ["r²SCAN single point with force-theorem magnetic anisotropy, stopped by an error, 3 runs (24 atoms, 75 k-points, spin-polarised): 90 s to 2.7 min each on 16 vCPUs (Intel Xeon), summing to 5.9 min."]}}